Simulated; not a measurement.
{"formula": "SrLaVO4", "space_group": "I4mm", "property": "band gap and magnetic moments under pressure", "method": {"name": "r²SCAN+U (U = 1 eV on V), from cells of slightly less and more volume with the shape and atoms relaxed, at 0 K", "program": "dft", "known_error": "In our tests of r²SCAN on nine mostly stiff crystals without moments, the gap's dE/d ln V was on average 1.0 eV from the measured one and its dE/dP 7 meV per GPa, though a soft crystal's error per GPa can be many times that, and those tests say nothing of a magnet's slopes."}, "notes": ["The remaining notes are on the crystal's structure and ground state.", "In our tests on oxides, the gap in r²SCAN with a U missed measured ones by 0.5 eV on average, and was about as often too wide as too narrow.", "r²SCAN+U can choose the wrong magnetic order, or give one to a crystal that really has none."], "values": {"gap_slope_with_pressure_meV_per_GPa": -16.6, "gap_slope_with_log_volume_eV": 2.54, "least_direct_gap_slope_with_log_volume_eV": 2.53, "log_moment_slope_with_log_volume": 0.3, "hydrostatic_bulk_modulus_GPa": 153}, "structure": {"cell": {"a": 3.867, "c": 12.682}, "sites": [["Sr", "2a", 0, 0, 0], ["La", "2a", 0, 0, 0.2878], ["V", "2a", 0, 0, 0.6411], ["O", "2a", 0, 0, 0.47], ["O", "2a", 0, 0, 0.8088], ["O", "4b", 0, 0.5, 0.147]], "relaxed_in": "r²SCAN+U (U = 1 eV on V)", "starting_structure": "a calculated one from the Materials Project"}, "ground_state": {"method": "r²SCAN+U", "program": "dft", "energy_above_hull_meV_per_atom": 0, "band_gap_eV": 0.73, "magnetic_order": "antiferromagnetic"}, "notes_on_the_results": {"notes": ["With 2% less and more volume (steps of 0.02 in ln V), and the shape and atoms relaxed, in the same magnetic order, the pressure changes by +3.21 and −2.93 GPa, which is a bulk modulus of 153 GPa. Each 1% of volume changes a by 0.34% and c by 0.33%.", "The r²SCAN+U gap changes by −52 meV when squeezed and by +49 meV when stretched, so dE/d ln V is 2.54 eV and dE/dP is −16.6 meV per GPa.", "The gap stays direct, so the least direct gap has nearly the same slope.", "The integral of the spin density's size, which is 0.28 μB per atom, changes by −0.60% when squeezed and by +0.58% when stretched, so d ln m/d ln V is 0.30."]}, "run_times": {"this_property": ["r²SCAN+U relaxation in a fixed cell, 6 runs (14 atoms, 200 k-points, spin-polarised): from 25 s (2 steps) to 45 s (4 steps) on 16 vCPUs (AMD EPYC), summing to 3.5 min.", "r²SCAN+U single point with band energies, 3 runs (14 atoms, 200 k-points, bands at 47 k-points, spin-polarised): 22 to 23 s each on 16 vCPUs (AMD EPYC), summing to 67 s.", "Together these used 74 vCPU-minutes."]}}